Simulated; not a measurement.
{"formula": "ZnGaAlS4", "space_group": "I-4", "property": "Pockels effect", "method": {"name": "r²SCAN perturbation theory for χ⁽²⁾, the Raman tensors, the Born charges and the vibrations at Γ, in a clamped cell at 0 K and at low optical frequency", "program": "The DFT code, with our own scripts for combining those by Veithen, Gonze and Ghosez's formula", "known_error": "In our tests on ten bulk crystals with gaps over 1.5 eV in r²SCAN, a main entry was typically 16% from the measured one and 0.6 to 1.3 times it, but three or four times off against films of AlN and GaN, and other entries were rougher."}, "notes": ["r is in Voigt's notation, with x, y and z along a, b and c. Symmetry gives the entries that aren't listed, and all change sign in the inverted crystal.", "Each largest value is over all polarisations of the light and directions of the field. The field's sense, which isn't given, is the one that makes r positive, and its parts' signs follow that.", "A field E changes the refractive index n by −n³rE/2.", "The remaining notes are on the crystal's structure and ground state.", "The gap in r²SCAN is typically 20 to 30% too narrow, by our tests."], "structure": {"cell": {"a": 5.311, "c": 10.383}, "sites": [["Zn", "2a", 0, 0, 0], ["Ga", "2c", 0, 0.5, 0.25], ["Al", "2b", 0, 0, 0.5], ["S", "8g", 0.2406, 0.2466, 0.6284]], "relaxed_in": "r²SCAN", "starting_structure": "a calculated one from the Materials Project"}, "values": {"largest_r_pm_per_V": 2.34, "largest_n3r_pm_per_V": 26.9, "largest_n3r_over_the_permittivity_along_the_field_pm_per_V": 3.39, "of_the_largest_r": {"light_polarised": "at θ = 56° from z and φ = −42° from x", "field": "at θ = 53° from z and φ = −40° from x", "electrons_part_pm_per_V": 2.0, "ions_part_pm_per_V": 0.34, "clamped_permittivity_along_the_field": 7.98, "vibrations_that_give_most": [{"frequency_cm-1": 174, "part_pm_per_V": 0.31, "kinetic_energy": "52% on S and 45% on Ga"}, {"frequency_cm-1": 342, "part_pm_per_V": -0.17, "kinetic_energy": "81% on S and 18% on Ga"}, {"frequency_cm-1": 111, "part_pm_per_V": 0.11, "kinetic_energy": "46% on Zn, 30% on S and 23% on Ga"}]}, "r_pm_per_V": {"r63": -2.07, "r41": -1.98, "r51": 0.27, "r13": 0.2}, "electrons_parts_pm_per_V": {"r63": -1.74, "r41": -1.71, "r51": 0.22, "r13": 0.22}, "ions_parts_pm_per_V": {"r63": -0.32, "r41": -0.28, "r51": 0.05, "r13": -0.02}, "refractive_indices_for_light_polarised": {"across c": 2.249, "along c": 2.273}}, "ground_state": {"method": "r²SCAN", "program": "dft", "energy_above_hull_meV_per_atom": 3, "magnetic_order": "none"}, "notes_on_the_results": {"notes": ["The electrons' response keeps r²SCAN's own gap, which is about 3.5 eV on its k-mesh, though a mesh can miss the band edges. The cell is clamped, as above its acoustic resonances, so the part that a piezoelectric strain adds is left out.", "The product n³r is largest for about the same light and field as r.", "The ratio of n³r to the clamped permittivity along the field is largest for about the same light and field as r."]}, "run_times": {"this_property": ["r²SCAN DFPT Raman tensors and χ⁽²⁾ with their ground state (7 atoms, 3×3×3 k-mesh, 5×5×5 k-mesh for the density and further k-points of its own for the field's response): 56 s on 16 vCPUs (AMD EPYC).", "r²SCAN DFPT Γ-point phonons, permittivity and Born charges with their ground state (7 atoms, 75 k-points, further k-points of its own for the field's response): 15 s on 16 vCPUs (AMD EPYC).", "Together these used 19 vCPU-minutes."]}}